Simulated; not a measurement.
{"formula": "Ba2CaCuCr2F14", "space_group": "C2/c", "property": "magnetic ground state among collinear orders", "method": {"name": "r²SCAN+U (U = 1 eV on Cr)", "program": "dft", "known_error": "On oxides and halides with a U in our tests, it told rightly whether a magnet has a net moment or is an antiferromagnet in 158 of 184, missed measured ordered moments by 0.3 μB on average, and gave an order to 10 of 11 that really have none. Its competing phases and elements may have used one too. Put on one zero, their energies agreed within 0.13 meV per atom in nine of ten, but about one magnetic run in fifty ended in another state."}, "notes": ["The moments are spins alone, and a site's is that within a sphere whose radius is about 0.4 of its atom's shortest bond.", "A label such as F2 counts that element's sites, in the structure's order."], "caution": "Some of these results are doubtful; see the notes after them.", "values": {"magnetic_order": "ferrimagnetic", "kind_of_order_is_decided_in_this_method": false, "net_moment_μB_per_formula_unit": 5.0, "magnetisation_T": 0.22, "site_moments_μB": {"Cu": -0.77, "Cr": 2.38, "F2": -0.06, "F3": -0.03}, "list_of_orders": [{"order": "the ground state's order (spins opposed in all of the Cr–Cu pairs at 3.58 Å, none of the Cr–Cr pairs at 4.92 Å and all of the Cr–Cu pairs at 5.49 Å)", "energy_meV_per_magnetic_atom": -8.0}, {"order": "spins opposed in all of the Cr–Cu pairs at 3.58 Å, none of the Cr–Cr pairs at 4.92 Å and none of the Cr–Cu pairs at 5.49 Å", "energy_meV_per_magnetic_atom": -7.9}, {"order": "spins opposed in all of the Cr–Cu pairs at 3.58 Å, all of the Cr–Cr pairs at 4.92 Å and all of the Cr–Cu pairs at 5.49 Å", "energy_meV_per_magnetic_atom": -7.9}, {"order": "parallel spins", "energy_meV_per_magnetic_atom": 0}]}, "structure": {"cell": {"a": 13.793, "b": 5.328, "c": 14.72, "beta": 91.5}, "sites": [["Ba", "8f", 0.1898, 0.4345, 0.1207], ["Ca", "4e", 0, 0.9203, 0.25], ["Cu", "4a", 0, 0, 0], ["Cr", "8f", 0.121, 0.4784, 0.3757], ["F", "8f", 0.0088, 0.4303, 0.6555], ["F", "8f", 0.0541, 0.0619, 0.1155], ["F", "8f", 0.0855, 0.2912, 0.4815], ["F", "8f", 0.1224, 0.2016, 0.2932], ["F", "8f", 0.134, 0.2335, 0.9535], ["F", "8f", 0.1596, 0.3054, 0.778], ["F", "8f", 0.2475, 0.0842, 0.5938]], "relaxed_in": "r²SCAN+U (U = 1 eV on Cr)", "starting_structure": "a measured one from the Crystallography Open Database"}, "ground_state": {"method": "r²SCAN+U", "program": "dft", "energy_above_hull_meV_per_atom": 0}, "notes_on_the_results": {"notes": ["By their coarse meshes of k-points, the list's energies can be several meV off.", "The magnetic order is undecided, since the lowest states are too close to rank with confidence. One of them has opposed spins and no net moment, and the values are for another. Spins are opposed in all of the Cr–Cu pairs at 3.58 Å and in all at 3.74 Å.", "This is the lowest state found from 21 collinear starts. The list's distances and energies, per Cu or Cr atom, are from rougher runs with fewer k-points, on the structure relaxed from parallel spins. With the two compared states relaxed and with the full k-points, this state lies 8.3 meV per Cu or Cr atom below parallel spins. The list leaves out further states, from −7.9 up.", "The crystal has moments on Cu, which has no U, and in our tests on such compounds the gap in r²SCAN+U was typically a third of HSE06's."]}}